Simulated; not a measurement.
{"formula": "Rb4SrF6", "space_group": "R-3c", "property": "refractive index and optical absorption", "method": {"name": "r²SCAN by independent particles, moved to HSE06's gap, without excitons, local fields, phonons or spin–orbit coupling", "program": "dft", "known_error": "In our tests on 54 crystals with direct gaps over 1.2 eV, it missed the refractive index measured below the gap by 3% on average, while Abbe numbers were about a quarter too high, and absorption near the edge was often only half the measured."}, "notes": ["The onsets rest on HSE06's gap, which is too narrow in such halides, and leave out excitons, which lower a real edge and so take back part of that error. In our tests on five, that gap lay from 1.5 eV under the measured edge of absorption to 0.3 above it.", "The remaining notes are on the crystal's structure and ground state.", "The gap of a halide in r²SCAN is typically 25 to 35% too narrow, by our tests."], "values": {"refractive_index_at_long_wavelengths": 1.43, "electronic_permittivity": 2.04, "refractive_index_at_589_nm": 1.44, "refractive_index_at_589_nm_by_polarisation": {"across c": 1.43, "along c": 1.44}, "birefringence_at_long_wavelengths": 0.005, "birefringence_at_589_nm": 0.006, "abbe_number": 95, "onset_of_direct_absorption_at_1_per_μm_eV": 7.92, "onset_above_band_gap_eV": 0.04, "onset_of_direct_absorption_at_10_per_μm_eV": 9.07, "direct_absorption_at_589_nm_per_μm": 0, "efficiency_of_an_ideal_solar_cell_0.5_μm_thick_by_direct_absorption_percent": 0.0}, "structure": {"cell": {"a": 10.934, "c": 13.614}, "sites": [["Rb", "6a", 0, 0, 0.25], ["Rb", "18e", 0.3579, 0, 0.25], ["Sr", "6b", 0, 0, 0], ["F", "36f", 0.0266, 0.1881, 0.3966]], "relaxed_in": "r²SCAN", "starting_structure": "a calculated one from the Alexandria database"}, "ground_state": {"method": "r²SCAN", "program": "dft", "energy_above_hull_meV_per_atom": 49, "magnetic_order": "none"}, "notes_on_the_results": {"notes": ["Every transition is moved up by 1.26 eV, which makes the least direct gap 7.88 eV, as in HSE06. That is also its band gap.", "The transition across r²SCAN's least direct gap, at Γ, is allowed: its Kane energy 2|p|²/m is 1.85 eV, as a mean over polarisations (2.5 across c and 0.51 along c). That is summed over the 3 transitions within about 0.03 eV of the lowest. Another strong transition lies only 0.07 eV higher, and isn't counted.", "The polarisations' onsets lie close together: their spread, from where one reaches 1 per μm to where all do, is 0.04 eV.", "Up to 15 eV, the mean ε₂, smoothed by 0.1 eV, has a peak of 2.4 at 12.0 eV."]}, "run_times": {"this_property": ["HSE06 single point with band energies (22 atoms, 3×3×3 k-mesh, bands at 3 k-points): 46 s on 16 vCPUs (AMD EPYC).", "r²SCAN single point with independent-particle optics (22 atoms, 50 k-points, 201 bands, k·p interpolation between the k-points): 95 s on 4 vCPUs (Intel Xeon).", "r²SCAN single point with independent-particle optics (22 atoms, 50 k-points, 1 k-point for the optics, 74 empty bands): 33 s on 4 vCPUs (Intel Xeon).", "Together these used 21 vCPU-minutes."]}}